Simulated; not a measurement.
{"formula": "Y2Cu2Ga", "space_group": "C2/c", "property": "relaxed structure and formation energy", "method": {"name": "r²SCAN", "program": "dft", "known_error": "On alloys and other crystals with few anions or none in our tests, it missed measured formation enthalpies by 0.05 eV per atom and volumes by 1.5% on average. Its competing phases and elements may have used any of our builds. Put on one zero, their energies agreed within 0.13 meV per atom in nine of ten, but about one magnetic run in fifty ended in another state."}, "notes": ["A learned potential took the relaxation's first steps, and DFT finished it. No distortion of lower symmetry was looked for, except any that an order of spins or orbitals brings, so the crystal may be unstable against one.", "The hull is built from a list of measured and predicted phases of these elements, in the same method. Most of those were relaxed by a learned potential and then loosely by DFT, which in a few left the potential's cell as it was.", "In our tests the cohesive energies of 22 transition metals missed by 0.4 eV per atom on average, and a compound carries its elements' errors in proportion.", "The states at the Fermi level are averaged over about 0.1 eV.", "The formation energy is relative to hcp Y (ferromagnetic in r²SCAN, unlike the real metal; the moments lower that metal by about 40 meV per Y atom), fcc Cu and α-Ga."], "structure": {"cell": {"a": 9.434, "b": 5.473, "c": 7.785, "beta": 103.53}, "sites": [["Y", "8f", 0.1489, 0.1453, 0.1497], ["Cu", "8f", 0.137, 0.3629, 0.4992], ["Ga", "4e", 0, 0.649, 0.25]], "relaxed_in": "r²SCAN", "before_relaxation": {"source": "a calculated one from the Alexandria database", "space_group": "C2/c", "cell": {"a": 9.534, "b": 5.514, "c": 7.804, "beta": 103.58}, "sites": [["Y", "8f", 0.1495, 0.142, 0.1502], ["Cu", "8f", 0.136, 0.3641, 0.4987], ["Ga", "4e", 0, 0.6547, 0.25]]}}, "values": {"formation_energy_eV_per_atom": -0.42, "energy_above_hull_meV_per_atom": 32, "cohesive_energy_eV_per_atom": 4.19, "band_gap_eV": 0.0, "states_at_fermi_level_per_eV_per_atom": 0.47, "unenhanced_sommerfeld_coefficient_mJ_per_K2_per_mol_of_atoms": 1.1, "density_g_per_cm3": 6.37, "volume_Å3_per_atom": 19.54, "magnetic_order": "none", "dimensions_of_bonding": 3, "is_polar": false, "nearest_neighbours_Å": {"Cu–Cu": 2.46, "Cu–Ga": 2.58, "Y–Cu": 2.93}, "neighbours": {"Y": "6 Cu at 2.93 to 3.01 Å, 4 Ga at 3.22 to 3.30 Å and 5 Y at 3.49 to 3.58 Å", "Cu": "2 Cu at 2.46 and 2.99 Å, 2 Ga at 2.58 and 2.59 Å and 6 Y at 2.93 to 3.01 Å", "Ga": "4 Cu (2 at 2.58 and 2 at 2.59 Å) and 8 Y at 3.22 to 3.30 Å [distorted icosahedron]"}, "lowest_mixture_of_other_formulas": [{"formula": "YCu2", "space_group": "Imma", "share_of_atoms": 0.6, "formation_energy_eV_per_atom": -0.244, "structure_is_from": "the Materials Project"}, {"formula": "YGa", "space_group": "Cmcm", "share_of_atoms": 0.4, "formation_energy_eV_per_atom": -0.764, "structure_is_from": "the Materials Project"}], "energy_above_that_mixture_meV_per_atom": 32}, "notes_on_the_results": {"notes": ["Another structure of this formula, one from Alexandria in space group Cmmm, lies 2 meV per atom above the crystal, which counts as a tie, and its volume is about 2% larger.", "No lower state came from starting with parallel or opposed spins."]}, "run_times": {"relaxation_and_ground_state": ["The learned potential PET-MAD, first guess at the structure, which DFT may not use (10 atoms): 12 s on 4 vCPUs (Intel Xeon).", "r²SCAN single point, 2 runs (10 atoms): 8 s (192 k-points, light settings) and 29 s (64 k-points, spin-polarised) on 4 vCPUs.", "r²SCAN single point, 9 runs: from 8 s (10 atoms, 192 k-points, spin-polarised, light settings) to 37 s (20 atoms, 96 k-points, spin-polarised, light settings) on 16 vCPUs (Intel Xeon), summing to 2.9 min.", "r²SCAN relaxation (10 atoms, 200 k-points, 5 steps): 9 s on 16 vCPUs (Intel Xeon).", "r²SCAN single point with band energies (10 atoms, 245 k-points, bands at 320 k-points): 16 s on 16 vCPUs (Intel Xeon).", "Together these used 56 vCPU-minutes."]}}